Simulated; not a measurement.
{"formula": "BaYFe2O5", "space_group": "P4/mmm", "property": "magnetic ordering temperature, exchange couplings and magnons", "method": {"name": "r²SCAN linear response, with a classical Monte Carlo", "program": "The DFT code and UppASD 6.0.2"}, "notes": ["The spins are turned slightly, with all the electrons free to relax, and the energy is mapped on E = −Σ J e·e over pairs of unit vectors, so a positive J favours parallel spins.", "The magnons are from linear spin-wave theory without anisotropy.", "The response leaves out the U with which the crystal was relaxed.", "The Curie–Weiss temperature is much rougher than an ordering temperature, and can have the wrong sign where couplings compete.", "A coupling's neighbours are the number of such pairs that an atom of its first site has, on average.", "With the same couplings, quantum spins S would have mean-field and Curie–Weiss temperatures (S + 1)/S times as large as these classical ones.", "The remaining notes are on the crystal's structure and ground state.", "A measured crystal that otherwise matches it is reported with a distortion to a lower symmetry, which the calculated one lacks.", "In our tests on oxides, the gap in r²SCAN with a U missed measured ones by 0.5 eV on average, and was about as often too wide as too narrow.", "r²SCAN+U can choose the wrong magnetic order, or give one to a crystal that really has none."], "caution": "The crystal's structure or ground state is in some doubt; see the notes after the results.", "structure": {"cell": {"a": 3.931, "c": 7.463}, "sites": [["Ba", "1a", 0, 0, 0], ["Y", "1b", 0, 0, 0.5], ["Fe", "2h", 0.5, 0.5, 0.2726], ["O", "1c", 0.5, 0.5, 0], ["O", "4i", 0, 0.5, 0.312]], "relaxed_in": "r²SCAN+U (U = 2.5 eV on Fe)", "starting_structure": "a calculated one from the Materials Project"}, "values": {"neel_temperature_K": 546, "mean_field_temperature_K": 854, "curie_weiss_temperature_K": -145, "model_keeps_the_order": true, "magnon_bandwidth_meV": 144, "fastest_magnon_speed_km_per_s": 26, "slowest_magnon_speed_km_per_s": 20, "mean_spins_with_what_they_induce_μB": {"Fe": 4.28}, "chief_couplings": [{"pair": "Fe–Fe", "distance_Å": 3.39, "neighbours": 1, "spins": "parallel", "J_meV": 83.9}, {"pair": "Fe–Fe", "distance_Å": 3.93, "neighbours": 4, "spins": "opposed", "J_meV": -30.6}, {"pair": "Fe–Fe", "distance_Å": 4.07, "neighbours": 1, "spins": "opposed", "J_meV": -3.2}, {"pair": "Fe–Fe", "distance_Å": 5.56, "neighbours": 4, "spins": "parallel", "J_meV": 1.2}, {"pair": "Fe–Fe", "distance_Å": 7.46, "neighbours": 2, "spins": "opposed", "J_meV": -2.4}]}, "measured": ["The measured Néel temperature is 425 K (quoted by Chang et al., arXiv:cond-mat/0702181, 2007).", "The measured magnetic order is antiferromagnetic, for the crystal whose published structure has space group Pmma (quoted by Chang et al., arXiv:cond-mat/0702181, 2007).", "A real order can be non-collinear, or repeat over a longer distance than any of the few arrangements that are calculated."], "ground_state": {"method": "r²SCAN+U", "program": "dft", "energy_above_hull_meV_per_atom": 36, "magnetic_order": "antiferromagnetic"}, "notes_on_the_results": {"notes": ["In this calculation it is an insulator.", "All of one atom's couplings add up to: Fe +221 meV. In such a sum each counts as positive where it favours this order. The model fades them out between 7 and 14 Å, and each sum is of the faded ones, though the chief couplings are given whole. In the model, parallel spins lie 129 meV per spin above this order, with the structure held.", "In the model this order is stable against every small turn, so no spiral, canting or other order lies lower.", "The response is on a k-mesh of 147 points, with a smearing of 0.05 eV.", "For Cr, Mn, Fe and Ni, r²SCAN's couplings are usually too strong (judging by Alaei et al., arXiv:2504.15764). Classical spins order too low, which partly hides that in the temperature.", "The remaining notes are on the crystal's structure and ground state.", "Another structure of this formula, one from the Materials Project in space group Pmma, lies 17 meV per atom below the crystal.", "The lowest calculated mixture of competing phases rests on the fitted energy of Fe, with which that metal's compounds are usually off by 0.1 eV for each of its atoms, and seldom by over 0.3. Alloys and other metal-rich compounds of Fe are left out in r²SCAN+U, and one of them might lower the mixture."]}, "run_times": {"this_property": ["r²SCAN single point (18 atoms, 75 k-points, spin-polarised, light settings): 13 s on 4 vCPUs (AMD EPYC).", "r²SCAN single point with exchange couplings (18 atoms, 147 k-points, spin-polarised): 9.0 min on 16 vCPUs (Intel Xeon).", "UppASD, classical Heisenberg Monte Carlo temperature scan with the model's ground state and spin waves (4 spins and 404 couplings per cell, supercells of some thousands of spins): 2.5 min on 2 vCPUs (Intel Xeon).", "Together these used 2.5 vCPU-hours."]}}